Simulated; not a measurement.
{"formula": "ScHfAu2", "space_group": "P4/mmm", "property": "relaxed structure and formation energy", "method": {"name": "r²SCAN", "program": "our DFT code", "known_error": "On alloys and other crystals with few anions or none in our tests, it missed measured formation enthalpies by 0.05 eV per atom and volumes by 1.5% on average. Its competing phases and elements may have used any of our builds. Put on one zero, their energies agreed within 0.13 meV per atom in nine of ten, but about one magnetic run in fifty ended in another state."}, "notes": ["A learned potential took the relaxation's first steps, and DFT finished it. No distortion of lower symmetry was looked for, except any that an order of spins or orbitals brings, so the crystal may be unstable against one.", "The values with spin–orbit coupling rest on a further run, with no atom moved. All the others leave it out. In our tests on six compounds, our DFT code and VASP differed by 0.01 eV per atom on average in the coupling's effect on the formation energy.", "The hull is built from a list of measured and predicted phases of these elements, in the same method. Most of those were relaxed by a learned potential and then loosely by DFT, which in a few left the potential's cell as it was.", "In our tests the cohesive energies of 22 transition metals missed by 0.4 eV per atom on average, and a compound carries its elements' errors in proportion.", "The states at the Fermi level are averaged over about 0.1 eV.", "The formation energy is relative to hcp Sc (ferromagnetic in r²SCAN, unlike the real metal; the moments lower that metal by about 40 meV per Sc atom), hcp Hf and fcc Au.", "Our list of phases has no other structure of this formula, so none was compared."], "structure": {"cell": {"a": 4.819, "c": 3.34}, "sites": [["Sc", "1a", 0, 0, 0], ["Hf", "1c", 0.5, 0.5, 0], ["Au", "2e", 0, 0.5, 0.5]], "relaxed_in": "r²SCAN", "before_relaxation": {"source": "a calculated one from the Alexandria database", "space_group": "P4/mmm", "cell": {"a": 4.876, "c": 3.314}, "sites": [["Sc", "1a", 0, 0, 0], ["Hf", "1c", 0.5, 0.5, 0], ["Au", "2e", 0, 0.5, 0.5]]}}, "values": {"formation_energy_eV_per_atom": -0.639, "energy_above_hull_meV_per_atom": 83, "cohesive_energy_eV_per_atom": 4.95, "band_gap_eV": 0.0, "states_at_fermi_level_per_eV_per_atom": 0.86, "unenhanced_sommerfeld_coefficient_mJ_per_K2_per_mol_of_atoms": 2.03, "density_g_per_cm3": 13.22, "volume_Å3_per_atom": 19.39, "magnetic_order": "none", "formation_energy_with_spin_orbit_eV_per_atom": -0.676, "band_gap_with_spin_orbit_eV": 0.0, "states_at_fermi_level_with_spin_orbit_per_eV_per_atom": 0.86, "dimensions_of_bonding": 3, "is_polar": false, "nearest_neighbours_Å": {"Hf–Au": 2.93, "Sc–Au": 2.93}, "neighbours": {"Sc": "8 Au at 2.93 Å, 2 Sc at 3.34 Å and 4 Hf at 3.41 Å", "Hf": "8 Au at 2.93 Å, 2 Hf at 3.34 Å and 4 Sc at 3.41 Å", "Au": "4 Sc at 2.93 Å, 4 Hf at 2.93 Å and 6 Au (2 at 3.34 and 4 at 3.41 Å)"}, "lowest_mixture_of_other_formulas": [{"formula": "HfAu", "space_group": "P4/nmm", "share_of_atoms": 0.5, "formation_energy_eV_per_atom": -0.584, "structure_is_from": "the Materials Project"}, {"formula": "ScAu", "space_group": "Cmcm", "share_of_atoms": 0.5, "formation_energy_eV_per_atom": -0.86, "structure_is_by_analogy": true}], "energy_above_that_mixture_meV_per_atom": 83}, "notes_on_the_results": {"notes": ["The ScAu in the mixture lies 5 meV per atom below a measured form, which is in space group Pm-3m (COD 1510291).", "No lower state came from starting with parallel or opposed spins."]}, "run_times": {"relaxation_and_ground_state": ["The learned potential PET-MAD, first guess at the structure, which DFT may not use (4 atoms): 10 s on 4 vCPUs (AMD EPYC).", "Our DFT code, r²SCAN single point, 16 runs: from 7 s (4 atoms, 400 k-points, light settings) to 27 s (8 atoms, 6×6×6 k-mesh, spin-polarised, light settings) on 4 vCPUs, summing to 3.8 min.", "Our DFT code, r²SCAN relaxation (4 atoms, 504 k-points, 5 steps): 15 s on 4 vCPUs (AMD EPYC).", "Our DFT code, r²SCAN relaxation (4 atoms, 2,600 k-points, 5 steps): 12 s on 16 vCPUs (AMD EPYC).", "Our DFT code, r²SCAN single point with band energies (4 atoms, 512 k-points, bands at 265 k-points): 10 s on 4 vCPUs (AMD EPYC).", "Our DFT code, r²SCAN single point with density of states (4 atoms, 1,728 k-points): 19 s on 4 vCPUs (Intel Xeon).", "Our DFT code, r²SCAN+SOC single point with density of states (4 atoms, 1,728 k-points): 17 s on 16 vCPUs (AMD EPYC).", "Together these used 26 vCPU-minutes."]}}